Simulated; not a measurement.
{"kind": "a ferroelectric domain wall in a random alloy", "material": "Hf₀.₃₇₅Zr₀.₆₂₅O₂", "phase": "the polar orthorhombic phase (Pca2₁), with its long axis a, its polar and spacer layers of oxygen stacked along b, and its polar axis c. Its non-polar parent is taken as the cubic fluorite", "condition": "on its own relaxed lattice", "wall": "180° wall on (010), with the tetragonal pattern reversed and the polar layers in register, which is locally Pbca", "domains": "B is A under the operation (a,b,−c) about a cation's site of the cubic fluorite. The tetragonal pattern is the oxygen columns' alternating shift along a.", "route": "As the wall moves, the threefold oxygens pass through the cations' plane, into the next tetrahedron along c. A layer that is half switched shears towards the monoclinic phase, and isn't counted as a form of this wall.", "method": "Plane-wave PAW DFT at 0 K, with no applied field and no zero-point energy, in the DFT code, whose builds are named with the runs below. The main method is r²SCAN+rVV10, on whose forces the structures were relaxed. The periodic cell has 168 sites and two walls, and is 35 Å long. It holds one random arrangement (number 2), with the guests spread evenly over the planes, and its lattice is the single domain's, relaxed in the host's shape. The wall's energy is the mean of four walls, from two cells in which the domains have changed places, so that the alloy's local preference for either domain cancels. One wall was then put at four places, 5.0 Å apart, which climbing elastic bands join. The learned potential PET-MAD proposed starts and steps. It relaxed 6 shaken copies of each single domain, 11 of each place of the wall and several starting paths for each band, and DFT tried the lowest. A copy of a single domain in which a row had reversed wasn't counted, though in a rich alloy one can be lower. The values in r²SCAN, PBEsol, LDA and HSE06 are single points on the main method's structures, stretched as each one's lattice of the pure host is, which tend to agree better than separate relaxations would. In a rich alloy the pure host's stretch leaves the other methods under stress. The DFT code's energies are on a shifted 2×2×1 k-mesh, at a cutoff of 540 eV (510 in HSE06). Its search for lower electronic states was on for each of those points, which were closed shells, without spin.", "numerical_checks": "One arrangement in a small cell is only a sample. Along one series of AlScN the wall's energy strayed from a smooth trend by up to about 20%. Barriers hold only for the cell that is named, since in AlN eight lone defects' effects on one changed by 100% of their mean size, on average, in a cell of twice the area.", "series": ["The 180° wall on (010), with the tetragonal pattern reversed and the polar layers in register, which is locally Pbca, moving so that the threefold oxygens pass through the cations' plane, into the next tetrahedron along c, in HfO₂ alloyed with Zr, in arrangement 2, changing the share of its Hf that is replaced", "The 180° wall on (010), with the tetragonal pattern reversed and the polar layers in register, which is locally Pbca, moving so that the threefold oxygens pass through the cations' plane, into the next tetrahedron along c, in HfO₂ with about 62% of its Hf replaced, in arrangement 2, changing the guests"], "lab_check": "No measured wall energy, barrier or binding energy was found for HfO₂ or ZrO₂, so these values are unchecked. Of the first twelve 180° walls calculated in Hf₀.₅Zr₀.₅O₂, the main method's lowest is the one that is locally Pbca, which is the one that has been imaged (PMC8814215). That is a weak test, since earlier calculations agree. A preprint's line scans find more La at two of HfO₂'s walls than in the domains (arXiv:2603.15041), and our mark, set beforehand, was that La paired with a vacancy binds by over 0.05 eV at more than half of the walls. It does so at four of the six that were calculated, one of them by only 0.07 eV, and the other two give no binding, since the vacancy hops. That too is weak, as it tests only a sign, and our rule for telling a hop was settled after those runs.", "wall_energy_mJ_per_m2": {"r²SCAN+rVV10": -27, "r²SCAN": -16, "PBEsol": -20, "LDA": -28, "HSE06": -8}, "mean_barrier_of_the_three_steps_in_both_directions_mJ_per_m2": {"r²SCAN+rVV10": 223, "r²SCAN": 231, "PBEsol": 222, "LDA": 236, "HSE06": 258}, "agreement": "The methods agree on the sign of the wall's energy, and span 71% of the largest value. The methods agree on the sign of the mean barrier to one step of the wall, and span 14% of the largest value.", "frame": "The wall lies in the xy plane, with the domain A above it and B below, and a step moves it upwards, so that B grows. From the non-polar parent, A's cations are shifted against its anions towards +x, and B's towards −x, and at a 90° wall both towards +z as well. A row is a line of atoms along x.", "steps": [{"band": 1, "cations_beside_the_oxygens_that_move": {"Zr": 5, "Hf": 3}, "barrier_upwards_and_downwards_eV": {"r²SCAN+rVV10": [0.747, 0.732], "r²SCAN": [0.778, 0.764], "PBEsol": [0.741, 0.728], "LDA": [0.774, 0.761], "HSE06": [0.867, 0.857]}}, {"band": 2, "cations_beside_the_oxygens_that_move": {"Hf": 3, "Zr": 5}, "barrier_upwards_and_downwards_eV": {"r²SCAN+rVV10": [0.739, 0.75], "r²SCAN": [0.771, 0.781], "PBEsol": [0.733, 0.743], "LDA": [0.767, 0.779], "HSE06": [0.861, 0.866]}}, {"band": 3, "cations_beside_the_oxygens_that_move": {"Zr": 5, "Hf": 3}, "barrier_upwards_and_downwards_eV": {"r²SCAN+rVV10": [0.746, 0.737], "r²SCAN": [0.776, 0.769], "PBEsol": [0.74, 0.733], "LDA": [0.775, 0.765], "HSE06": [0.864, 0.862]}}], "in_r²SCAN+rVV10": {"lattice_Å": {"a": 5.255, "b": 5.045, "c": 5.068}, "shift_between_the_domains_as_a_share_of_the_pure_host's": 1.012, "wall's_area_in_the_cell_Å2": 53.3, "pure_host's_wall_energy_mJ_per_m2": -39, "bonds_and_charges": {"about": "An ion's neighbours are the counter-ions within 1.27 times the mean of its three shortest bonds.", "in_a_single_domain": {"O": {"least_and_most_Bader_charge": [-1.37, -1.34]}, "Zr": {"ions_by_number_of_neighbours": {"7": 35}, "shortest_mean_longest_bond_Å": [2.028, 2.159, 2.258], "least_and_most_Bader_charge": [2.69, 2.69]}, "Hf": {"ions_by_number_of_neighbours": {"7": 21}, "shortest_mean_longest_bond_Å": [2.026, 2.146, 2.244], "least_and_most_Bader_charge": [2.73, 2.73]}}, "within_2.9_Å_of_the_walls": {"O": {"least_and_most_Bader_charge": [-1.36, -1.34]}, "Zr": {"ions_by_number_of_neighbours": {"7": 12}, "shortest_mean_longest_bond_Å": [2.033, 2.157, 2.236], "least_and_most_Bader_charge": [2.69, 2.69]}, "Hf": {"ions_by_number_of_neighbours": {"7": 4}, "shortest_mean_longest_bond_Å": [2.033, 2.144, 2.211], "least_and_most_Bader_charge": [2.73, 2.73]}}}, "about_the_shift_between_the_domains": "It's the oxygens' travel on this route, which grows as the polar distortion weakens."}, "gap_on_the_k-mesh,_which_misses_Γ,_in_a_single_domain_and_with_the_walls_eV": {"r²SCAN+rVV10": [4.7, 4.63], "HSE06": [5.81, 5.74]}, "structure_in_r²SCAN+rVV10": {"about": "The atoms within 2.9 Å of the plane where the domains were joined, in Å.", "cell": [[5.068, 5.255, 0.0], [-5.068, 5.255, 0.0], [-0.005, 0.001, 35.248]], "atoms": ["O -0.620 1.948 -2.125", "O -3.180 5.918 -2.129", "O -0.630 4.575 -2.897", "O -0.629 7.206 -2.146", "O -3.151 0.659 -2.137", "O -5.689 4.577 -2.896", "Hf 0.018 0.178 -1.159", "Zr 2.550 2.453 -1.167", "Zr 0.022 5.429 -1.168", "Zr -2.516 2.450 -1.171", "O 1.273 1.372 0.216", "O -1.253 6.513 0.210", "O 1.252 3.874 -0.218", "O 3.789 4.008 -0.229", "O 1.285 6.630 0.212", "O -1.242 1.258 0.227", "O -3.819 3.892 -0.239", "O -1.275 3.992 -0.217", "Hf -0.020 2.803 1.156", "Zr -2.545 5.080 1.159", "Zr -0.015 8.060 1.158", "Zr 2.519 5.079 1.163", "O 0.636 1.960 2.886", "O -1.911 5.941 2.894", "O 0.616 4.584 2.112", "O 3.167 3.300 2.136", "O 0.642 7.215 2.891", "O -4.434 4.587 2.119", "O -1.893 3.293 2.134"]}, "run_times": ["r²SCAN+rVV10 relaxation of the unit cell, with starts or steps proposed by the learned potential PET-MAD, and its Berry phases (12 atoms): 73 s on 8 vCPUs (AMD EPYC).", "r²SCAN+rVV10 relaxations and elastic bands of a clean wall in the DFT code, with starts or steps proposed by the learned potential PET-MAD (84 atoms): 2,595 s on 8 vCPUs (AMD EPYC).", "r²SCAN+rVV10 single points, with a search for lower electronic states (84 atoms): 558 s on 8 vCPUs (AMD EPYC).", "r²SCAN+rVV10 relaxations of the alloy's two single domains, in the DFT code, with starts or steps proposed by the learned potential PET-MAD (168 atoms): 197 s on 16 vCPUs (AMD EPYC).", "r²SCAN+rVV10 relaxations of the alloy with the wall at one place, in the DFT code, with starts or steps proposed by the learned potential PET-MAD, 5 runs (168 atoms): 135 to 260 s each on 16 vCPUs (AMD EPYC, Intel Xeon).", "r²SCAN+rVV10 elastic bands of one step of the wall, in the DFT code, with starts or steps proposed by the learned potential PET-MAD, 3 runs (168 atoms): 719 to 1,041 s each on 16 vCPUs (AMD EPYC, Intel Xeon).", "r²SCAN+rVV10 single points, with a search for lower electronic states (168 atoms): 4,629 s on 16 vCPUs (Intel Xeon).", "r²SCAN relaxation of the unit cell, with starts or steps proposed by the learned potential PET-MAD, and its Berry phases (12 atoms): 61 s on 8 vCPUs (AMD EPYC).", "r²SCAN single points, with a search for lower electronic states (168 atoms): 3,030 s on 16 vCPUs (Intel Xeon).", "PBEsol relaxation of the unit cell, with starts or steps proposed by the learned potential PET-MAD, and its Berry phases (12 atoms): 63 s on 8 vCPUs (AMD EPYC).", "PBEsol single points, with a search for lower electronic states (168 atoms): 338 s on 16 vCPUs (AMD EPYC).", "LDA relaxation of the unit cell, with starts or steps proposed by the learned potential PET-MAD, and its Berry phases (12 atoms): 55 s on 8 vCPUs (AMD EPYC).", "LDA single points, with a search for lower electronic states (168 atoms): 238 s on 16 vCPUs (AMD EPYC).", "HSE06 relaxation of the unit cell, with starts or steps proposed by the learned potential PET-MAD (12 atoms): 63 s on 8 vCPUs (AMD EPYC).", "HSE06 single points, with a search for lower electronic states (168 atoms): 9,544 s on 16 vCPUs (AMD EPYC)."]}